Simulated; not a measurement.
{"formula": "Pd2MnIn", "space_group": "Fm-3m", "property": "optical response and colour of a metal", "method": {"name": "r²SCAN", "program": "dft", "known_error": "In our tests on 21 metals, its reflectance near 633 nm missed the measured one by 4 percentage points in the median, but by 19 to 28 in copper, TiN and AuAl₂, and in an earlier test by 38 in VN."}, "notes": ["The spectrum is that of independent particles, without local fields or spin–orbit coupling. The free electrons' damping isn't calculated, but taken as 0.1 eV. The transitions between bands are smeared by 0.1 eV, and their lifetimes, which would smooth peaks and dips, are left out.", "A reflectance is a flat surface's at normal incidence, and the colour is that of its mirror reflection in daylight. They and ε are means over polarisations. The film is free-standing and has that mean ε, and the sunlight is AM1.5G. The sphere is far smaller than the wavelength, and a value for a range is a mean over photon energy.", "These are the figures of the magnetic order that is given, and can change much with that order. The plasma energy and colour can be far off if the moments are false.", "The lowest plasmon is taken as the first energy at which ε₁ rises through zero with an ε₂ under 2, or under 5 if that zero is sharp. The strongest peak of energy loss can lie far higher. Over 8 eV ε₁ often grazes zero, so the plasmon can be many eV wide, and another zero could have counted. Its energy hasn't been tested against measurement.", "The remaining notes are on the crystal's structure and ground state.", "r²SCAN can give a metal moments that are too large, or that the real one lacks, and can choose the wrong order."], "structure": {"cell": {"a": 6.376}, "sites": [["Pd", "8c", 0.25, 0.25, 0.25], ["Mn", "4a", 0, 0, 0], ["In", "4b", 0.5, 0.5, 0.5]], "relaxed_in": "r²SCAN", "starting_structure": "a calculated one from the Materials Project"}, "values": {"unscreened_plasma_energy_of_free_electrons_eV": 7.33, "lowest_plasmon_eV": 11.99, "interband_onset_eV": null, "reflectance_percent": {"450 nm": 41, "550 nm": 45, "633 nm": 55, "650 nm": 59}, "permittivity_at_633_nm": {"ε1": -4.7, "ε2": 7.1}, "interband_ε2": {"0.5 eV": 13, "0.75 eV": 4.7, "1 eV": 5.4, "1.25 eV": 5.7, "1.5 eV": 6.7, "2 eV": 6.6, "3 eV": 8.2, "5 eV": 6.7}, "plasmonic_quality_−ε1/ε2_at_633_nm": 0.67, "colour_CIELAB": {"L*": 73, "a*": 6, "b*": 6, "C*": 9}, "sunlight_absorbed_by_an_opaque_piece_percent": 33, "daylight_through_a_10_nm_film_percent": 47, "absorption_of_a_small_sphere_in_water_um2_per_um3": {"400 to 700 nm": 29, "700 to 1350 nm": 5.4}, "mean_interband_ε2_from_800_to_2500_nm": 6.0}, "ground_state": {"method": "r²SCAN", "program": "dft", "energy_above_hull_meV_per_atom": 0, "magnetic_order": "ferromagnetic"}, "notes_on_the_results": {"notes": ["The mean ε₁ first rises through zero at 2.54 eV, but with an ε₂ of 8.0 that is too damped to count as a plasmon. The lowest zero that is sharp, or has little loss, is the plasmon at 11.99 eV.", "Up to 8 eV, the mean ε₂ of the transitions between bands has a local peak of 9.2 at 2.8 eV. It is already over 1 at 0.3 eV, the lowest energy that is looked at, so no onset is given. A clear window, in which it stays under 1 just above the plasmon, is looked for only where the plasmon lies under 5 eV.", "The absorption of a small sphere of it in water has no strong, clear peak between 0.5 and 5 eV, but rises to 72 μm² per μm³ by 5 eV. The sphere's plasmon needs ε₁ near −3.5 and a small ε₂."]}, "run_times": {"this_property": ["r²SCAN single point with independent-particle optics (4 atoms, 3,456 k-points, 36 empty bands, spin-polarised): 6.5 min on 4 vCPUs (AMD EPYC)."]}}